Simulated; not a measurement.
{"formula": "MgPd6As2", "space_group": "C2/m", "property": "relaxed structure and formation energy", "method": {"name": "r²SCAN", "program": "dft", "known_error": "On compounds other than oxides and halides in our tests, it missed measured formation enthalpies by 0.06 eV per atom and volumes by 1.6% on average. Its competing phases and elements may have used any of our builds. Put on one zero, their energies agreed within 0.13 meV per atom in nine of ten, but about one magnetic run in fifty ended in another state."}, "notes": ["A learned potential took the relaxation's first steps, and DFT finished it. No distortion of lower symmetry was looked for, except any that an order of spins or orbitals brings, so the crystal may be unstable against one.", "The hull is built from a list of measured and predicted phases of these elements, in the same method. Most of those were relaxed by a learned potential and then loosely by DFT, which in a few left the potential's cell as it was.", "In our tests the cohesive energies of 22 transition metals missed by 0.4 eV per atom on average, and a compound carries its elements' errors in proportion.", "The states at the Fermi level are averaged over about 0.1 eV.", "A label such as Pd1 counts that element's sites, in the structure's order.", "The formation energy is relative to hcp Mg, fcc Pd (ferromagnetic in r²SCAN, unlike the real metal; the moments lower that metal by about 10 meV per Pd atom) and black As (not its usual form).", "Our list of phases has no other structure of this formula, so none was compared."], "structure": {"cell": {"a": 8.687, "b": 4.463, "c": 8.005, "beta": 116.27}, "sites": [["Mg", "2a", 0, 0, 0], ["Pd", "4i", 0.0353, 0, 0.6891], ["Pd", "4i", 0.3159, 0, 0.4127], ["Pd", "4i", 0.357, 0, 0.0645], ["As", "4i", 0.3305, 0, 0.7295]], "relaxed_in": "r²SCAN", "before_relaxation": {"source": "a calculated one from the Alexandria database", "space_group": "C2/m", "cell": {"a": 8.771, "b": 4.484, "c": 8.102, "beta": 116.35}, "sites": [["Mg", "2a", 0, 0, 0], ["Pd", "4i", 0.0333, 0, 0.6887], ["Pd", "4i", 0.3176, 0, 0.4135], ["Pd", "4i", 0.357, 0, 0.0646], ["As", "4i", 0.3297, 0, 0.7289]]}}, "values": {"formation_energy_eV_per_atom": -0.432, "energy_above_hull_meV_per_atom": 57, "cohesive_energy_eV_per_atom": 3.99, "band_gap_eV": 0.0, "states_at_fermi_level_per_eV_per_atom": 0.34, "unenhanced_sommerfeld_coefficient_mJ_per_K2_per_mol_of_atoms": 0.8, "density_g_per_cm3": 9.7, "volume_Å3_per_atom": 15.46, "magnetic_order": "none", "dimensions_of_bonding": 3, "is_polar": false, "nearest_neighbours_Å": {"Pd–As": 2.44, "Mg–Pd": 2.64}, "neighbours": {"Mg": "10 Pd at 2.64 to 3.23 Å and 4 As at 3.00 Å", "Pd1": "3 As (1 at 2.44 and 2 at 2.96 Å), 1 Mg at 2.64 Å and 9 Pd at 2.79 to 3.13 Å [1 more As at 3.45 Å]", "Pd2": "3 As (1 at 2.48 and 2 at 2.57 Å), 9 Pd at 2.79 to 3.13 Å and 1 Mg at 3.23 Å", "Pd3": "2 As at 2.47 and 2.59 Å, 3 Mg (2 at 2.71 and 1 at 2.91 Å) and 7 Pd at 2.79 to 3.08 Å", "As": "8 Pd (6 at 2.44 to 2.59 and 2 at 2.96 Å) and 2 Mg at 3.00 Å"}, "lowest_mixture_of_other_formulas": [{"formula": "MgPd5As", "space_group": "P4/mmm", "share_of_atoms": 0.778, "formation_energy_eV_per_atom": -0.526, "structure_is_by_analogy": true}, {"formula": "PdAs2", "space_group": "Pa-3", "share_of_atoms": 0.121, "formation_energy_eV_per_atom": -0.345, "structure_is_from": "the Materials Project"}, {"formula": "Pd7As3", "space_group": "R-3", "share_of_atoms": 0.101, "formation_energy_eV_per_atom": -0.376, "structure_is_by_analogy": true}], "energy_above_that_mixture_meV_per_atom": 57}, "notes_on_the_results": {"notes": ["Through its 4 As, Mg shares edges with 2 Mg and 8 Pd, and corners with 16 Pd. Through its 3 As, Pd1 shares edges with 1 Mg and 1 Pd, and corners with 4 Mg and 19 Pd (Pd–As–Pd 62 to 150°). Through its 3 As, Pd2 shares edges with 1 Mg and 3 Pd, and corners with 4 Mg and 15 Pd (Pd–As–Pd 69 to 178°). Through its 2 As, Pd3 shares edges with 2 Mg and 1 Pd, and corners with 12 Pd (Pd–As–Pd 62 to 178°).", "No lower state came from starting with parallel spins."]}, "run_times": {"relaxation_and_ground_state": ["The learned potential PET-MAD, first guess at the structure, which DFT may not use (9 atoms): 10 s on 4 vCPUs (Intel Xeon).", "r²SCAN single point, 2 runs (9 atoms): 15 s (75 k-points, spin-polarised) and 17 s (240 k-points, light settings) on 4 vCPUs.", "r²SCAN single point, 3 runs (9 atoms): from 8 s (240 k-points, spin-polarised, light settings) to 11 s (648 k-points) on 16 vCPUs (AMD EPYC), summing to 28 s.", "r²SCAN relaxation (9 atoms, 288 k-points, 6 steps): 11 s on 16 vCPUs (AMD EPYC).", "r²SCAN single point with band energies (9 atoms, 375 k-points, bands at 414 k-points): 16 s on 16 vCPUs (AMD EPYC).", "Together these used 17 vCPU-minutes."]}}